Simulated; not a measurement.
{"formula": "Nb3C2S", "space_group": "P6_3/mmc", "property": "orbital make-up of the electronic states", "method": {"name": "r²SCAN, with Löwdin's projections of the states", "program": "our DFT code", "known_error": "In our tests on 61 crystals, our DFT code and VASP agreed within 0.05 eV on a centre and 1 point on a share nine times in ten, but another choice of orbitals often changes a share by 10 to 60% of itself, and typically moves a centre by 0.1 eV, or by 0.3 for an early metal's d and 0.7 for a metal's p."}, "notes": ["Our DFT code projects the states on free atoms' orbitals, made orthogonal by Löwdin's method, and our own script averages over energy, so counts and shares are approximate.", "A shell's centre is the mean energy of the middle 80% of its filled states, over all its element's atoms, and its marks are the means around their 10% and 90% points. Its count includes its share of the bonds, so a formally empty shell has one too.", "Energies are from the Fermi level, and states are counted down to −17 eV. A shell may have gaps between its marks, so its centre is a mean and needn't be a level. Weight in a distant band can pull a mark far out, and the centre too.", "Densities of states are of both spins, and are converged to about 5%, except beside narrow peaks and in dips. Those at the Fermi level are averaged over about 0.1 eV, so beside a steep edge they take in its tail.", "The rest of the states lies in shells that aren't named, such as most elements' outer s, or in no orbital, as between the atoms. Most metals' empty p shells aren't projected on, so their neighbours' counts and shares take in part of that weight."], "values": {"filled_shells": {"Nb 4d": {"electrons_per_atom": 4.0, "centre_eV": -4.2, "lower_mark_eV": null, "upper_mark_eV": -0.7}, "C 2p": {"electrons_per_atom": 3.2, "centre_eV": -4.69, "lower_mark_eV": -6.4, "upper_mark_eV": -2.4}, "S 3p": {"electrons_per_atom": 4.4, "centre_eV": -5.85, "lower_mark_eV": -7.7, "upper_mark_eV": -3.1}}, "states_at_the_fermi_level_per_eV_per_atom": 0.36, "mean_states_per_eV_per_atom_in_ranges_from_the_fermi_level": {"−1.5 to 0 eV": 0.35, "−0.3 to 0 eV": 0.3, "0 to 0.3 eV": 0.41, "0 to 1.5 eV": 0.56}, "shares_at_the_fermi_level_percent": {"Nb 4d": 83, "C 2p": 8, "S 3p": 5, "the rest": 4}, "states_at_the_fermi_level_per_eV_per_atom_of_its_element": {"Nb 4d": 0.6, "C 2p": 0.082, "S 3p": 0.12}}, "structure": {"cell": {"a": 3.194, "c": 17.262}, "sites": [["Nb", "2a", 0, 0, 0], ["Nb", "4f", "1/3", "2/3", 0.1459], ["C", "4f", "1/3", "2/3", 0.575], ["S", "2b", 0, 0, 0.25]], "relaxed_in": "r²SCAN", "starting_structure": "a calculated one from the Open Quantum Materials Database"}, "ground_state": {"method": "r²SCAN", "program": "our DFT code", "energy_above_hull_meV_per_atom": 69, "magnetic_order": "none"}, "notes_on_the_results": {"notes": ["Part of Nb 4d lies far down, among the s bands, which pull its lower mark down to −9.8 eV, so that isn't given as a value.", "Within 1.5 eV of the Fermi level the density of states, per eV and atom and averaged over about 0.1 eV, is highest (0.69) at the upper end of that range. Within 1.5 eV of the Fermi level it is lowest (0.13) at −1.35 eV."]}, "run_times": {"this_property": ["Our DFT code, r²SCAN single point with density of states (12 atoms, 507 k-points, 2,304-point k-mesh for the density of states): 19 s on 16 vCPUs (Intel Xeon)."]}}